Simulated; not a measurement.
{"formula": "Mg5In2Ga5", "space_group": "C2/m", "property": "orbital make-up of the electronic states", "method": {"name": "r²SCAN, with Löwdin's projections of the states", "program": "our DFT code", "known_error": "In our tests on 61 crystals, our DFT code and VASP agreed within 0.05 eV on a centre and 1 point on a share nine times in ten, but another choice of orbitals often changes a share by 10 to 60% of itself, and typically moves a centre by 0.1 eV, or by 0.3 for an early metal's d and 0.7 for a metal's p."}, "notes": ["Our DFT code projects the states on free atoms' orbitals, made orthogonal by Löwdin's method, and our own script averages over energy, so counts and shares are approximate.", "A shell's centre is the mean energy of the middle 80% of its filled states, over all its element's atoms, and its marks are the means around their 10% and 90% points. Its count includes its share of the bonds, so a formally empty shell has one too.", "Energies are from the Fermi level, and states are counted down to −17 eV. A shell may have gaps between its marks, so its centre is a mean and needn't be a level. Weight in a distant band can pull a mark far out, and the centre too.", "Densities of states are of both spins, and are converged to about 5%, except beside narrow peaks and in dips. Those at the Fermi level are averaged over about 0.1 eV, so beside a steep edge they take in its tail.", "The rest of the states lies in shells that aren't named, such as most elements' outer s, or in no orbital, as between the atoms. Most metals' empty p shells aren't projected on, so their neighbours' counts and shares take in part of that weight.", "These states are calculated without spin–orbit coupling, which would split In 5p."], "caution": "The crystal's structure or ground state is in some doubt; see the notes after the results.", "structure": {"cell": {"a": 13.93, "b": 4.111, "c": 10.017, "beta": 122.78}, "sites": [["Mg", "2a", 0, 0, 0], ["Mg", "4i", 0.0932, 0, 0.7657], ["Mg", "4i", 0.1644, 0, 0.5214], ["In", "4i", 0.4165, 0, 0.7383], ["Ga", "2d", 0, 0.5, 0.5], ["Ga", "4i", 0.2508, 0, 0.2208], ["Ga", "4i", 0.3396, 0, 0.9849]], "relaxed_in": "r²SCAN", "starting_structure": "a calculated one from the Alexandria database"}, "values": {"filled_shells": {"In 5s": {"electrons_per_atom": 1.4, "centre_eV": -5.34, "lower_mark_eV": -8.6, "upper_mark_eV": -1.4}, "In 5p": {"electrons_per_atom": 2.6, "centre_eV": -3.05, "lower_mark_eV": -7.3, "upper_mark_eV": -0.6}, "Ga 4s": {"electrons_per_atom": 1.4, "centre_eV": -5.79, "lower_mark_eV": -9.3, "upper_mark_eV": -1.4}, "Ga 4p": {"electrons_per_atom": 2.4, "centre_eV": -3.38, "lower_mark_eV": -7.7, "upper_mark_eV": -0.6}}, "states_at_the_fermi_level_per_eV_per_atom": 0.34, "mean_states_per_eV_per_atom_in_ranges_from_the_fermi_level": {"−1.5 to 0 eV": 0.36, "−0.3 to 0 eV": 0.36, "0 to 0.3 eV": 0.35, "0 to 1.5 eV": 0.37}, "shares_at_the_fermi_level_percent": {"Ga 4p": 43, "In 5p": 20, "Ga 4s": 13, "In 5s": 5, "the rest": 19}, "states_at_the_fermi_level_per_eV_per_atom_of_its_element": {"In 5s": 0.11, "In 5p": 0.41, "Ga 4s": 0.11, "Ga 4p": 0.36}}, "ground_state": {"method": "r²SCAN", "program": "our DFT code", "energy_above_hull_meV_per_atom": 94, "magnetic_order": "none"}, "notes_on_the_results": {"notes": ["Within 1.5 eV of the Fermi level the density of states, per eV and atom and averaged over about 0.1 eV, is highest (0.40) at +1.45 eV. Within 1.5 eV of the Fermi level it is lowest (0.34) at −0.70 eV.", "The remaining notes are on the crystal's structure and ground state.", "Started from a learned potential's guess instead, DFT relaxes the crystal into another form, with space group C2/m and 20.40 Å³ per atom, which is 11 meV per atom lower, and which the energy above the hull doesn't count."]}, "run_times": {"this_property": ["Our DFT code, r²SCAN single point with density of states (12 atoms, 9×9×9 k-mesh, 17×17×17 k-mesh for the density of states): 2.0 min on 16 vCPUs (AMD EPYC)."]}}